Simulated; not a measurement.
{"formula": "Mg5Au4In", "space_group": "P4/mmm", "property": "Bader charges", "method": {"name": "r²SCAN, with Bader's analysis of the density", "program": "our DFT code", "known_error": "In our tests on over 100 crystals, our DFT code's and VASP's mean charges of an element differed by 0.01 e in the median, and by about 0.3 e at most, in perchlorates, where our DFT code's match a calculation with all the electrons."}, "notes": ["Sites are numbered by element in the order of the structure's list, and are given only where an element's atoms differ by 0.05 e or more.", "A Bader charge is not an oxidation state: in a salt it's usually smaller, and in an alloy it also counts how the atoms share the space.", "Our own script averages the atoms' charges, and gives any maximum of the density on a bond between two like atoms of a non-metal or metalloid to those atoms.", "Electrons between the atoms, as in an electride, count as an atom's unless the density has a maximum there.", "The values leave out spin–orbit coupling."], "structure": {"cell": {"a": 3.276, "c": 17.295}, "sites": [["Mg", "1a", 0, 0, 0], ["Mg", "2g", 0, 0, 0.1882], ["Mg", "2g", 0, 0, 0.3747], ["Au", "2h", 0.5, 0.5, 0.0941], ["Au", "2h", 0.5, 0.5, 0.2834], ["In", "1d", 0.5, 0.5, 0.5]], "relaxed_in": "r²SCAN", "starting_structure": "a calculated one from the Alexandria database"}, "values": {"mean_charges_e": {"Mg": 1.6, "Au": -1.73, "In": -1.08}, "charges_of_unlike_sites_e": {"Mg1": 1.62, "Mg2": 1.62, "Mg3": 1.57, "Au1": -1.63, "Au2": -1.83}, "mean_basin_volumes_Å3": {"Mg": 6.0, "Au": 30.3, "In": 34.5}}, "ground_state": {"method": "r²SCAN", "program": "our DFT code", "energy_above_hull_meV_per_atom": 20, "magnetic_order": "none"}, "run_times": {"this_property": ["Our DFT code, r²SCAN single point with Bader charges (10 atoms, 484 k-points): 20 s on 4 vCPUs (AMD EPYC)."]}}